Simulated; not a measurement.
{"material": "amorphous Si₉₁O₉ at 2.122 g/cm³", "nominal_atomic_percent": {"O": 9.0, "Si": 91.0}, "how_its_cells_were_made": "Learned potentials (NEPs) cooled 6 melts of about 100 atoms (starting temperature 2300 to 2700 K) at 4.1 to 19 K/ps, at the stated density. Of several coolings of each, the amorphous one of lowest energy was annealed by the learned potential PET-MAD. The amorphous ones were 4 from NEP89 and 2 from the NEP fitted to PBEsol. VASP, in r²SCAN+rVV10 without spin, then relaxed each glass's atoms at 0 K. Springs hindered gas molecules from forming while it was hot. The density is an input. So fast a quench leaves far more dangling bonds than a real film has, and the composition may really crystallise or unmix.", "cell": "Number 3 of 6. One cell's values scatter about the glass's.", "atoms_in_the_cell": {"O": 9, "Si": 91}, "structure": {"method": "A learned potential's quench, last relaxed in r²SCAN+rVV10 by our DFT code.", "cubic_cell_side_angstrom": 12.831, "positions_angstrom": {"O": [[9.76, 11.79, 10.12], [8.79, 12.67, 7.92], [7.33, 12.76, 10.04], [8.17, 11.58, 5.64], [6.32, 0.58, 6.3], [8.47, 1.26, 5.0], [10.66, 11.28, 6.79], [8.68, 9.89, 7.63], [4.53, 1.04, 4.4]], "Si": [[11.26, 8.84, 9.71], [10.58, 10.06, 2.33], [7.81, 11.87, 0.4], [12.54, 1.4, 8.12], [7.11, 3.77, 7.61], [12.71, 12.15, 11.3], [6.67, 5.89, 8.61], [5.73, 0.51, 3.37], [11.95, 8.19, 2.99], [8.85, 0.15, 9.52], [4.66, 7.05, 7.93], [12.04, 12.19, 6.85], [8.46, 7.06, 9.66], [9.05, 11.35, 7.0], [3.14, 1.04, 9.38], [2.7, 9.94, 4.72], [7.36, 0.08, 5.13], [11.63, 12.09, 2.65], [9.5, 8.54, 8.14], [1.59, 1.29, 0.87], [4.77, 8.8, 4.93], [12.6, 6.97, 1.03], [9.28, 3.73, 8.25], [8.48, 3.11, 12.23], [4.91, 9.38, 7.25], [5.66, 3.84, 9.46], [0.55, 8.88, 8.71], [10.04, 7.11, 4.02], [9.47, 4.88, 3.31], [0.29, 5.32, 7.68], [1.28, 10.76, 12.56], [4.78, 2.99, 0.5], [9.7, 10.35, 0.15], [8.69, 8.69, 2.9], [10.26, 1.18, 2.21], [1.38, 2.1, 6.53], [10.81, 10.84, 10.97], [1.05, 12.81, 9.4], [6.45, 2.46, 2.21], [3.06, 4.79, 0.38], [3.36, 10.42, 11.33], [2.87, 8.39, 1.53], [0.1, 7.53, 6.79], [11.95, 0.26, 4.72], [2.17, 6.88, 3.28], [12.64, 1.55, 12.11], [6.26, 3.96, 11.73], [1.0, 11.02, 7.91], [9.91, 4.43, 0.89], [10.81, 6.62, 10.54], [3.29, 3.42, 9.37], [4.45, 6.65, 0.88], [3.04, 11.0, 6.79], [10.02, 1.55, 4.55], [6.52, 11.98, 11.25], [8.82, 8.16, 0.5], [0.91, 8.29, 4.65], [9.63, 2.41, 10.17], [5.01, 1.52, 5.91], [8.22, 1.33, 1.01], [10.55, 7.18, 6.41], [11.56, 2.73, 1.07], [5.74, 9.78, 11.74], [12.0, 2.71, 10.1], [3.82, 0.83, 0.26], [4.24, 12.63, 11.02], [4.13, 5.3, 6.32], [2.76, 10.7, 2.55], [3.74, 6.7, 10.12], [5.85, 3.79, 5.66], [10.89, 4.83, 6.91], [12.71, 5.05, 10.0], [10.85, 3.66, 4.86], [7.06, 4.39, 3.55], [6.35, 8.78, 3.05], [5.83, 6.37, 2.76], [2.24, 8.5, 10.44], [3.22, 0.59, 7.06], [0.7, 2.99, 2.33], [7.22, 7.89, 11.57], [0.97, 11.97, 1.7], [4.17, 6.59, 4.4], [4.59, 12.01, 1.83], [6.11, 10.38, 1.19], [0.1, 2.4, 4.52], [10.5, 6.55, 0.03], [2.28, 4.94, 10.88], [2.31, 4.11, 7.3], [1.26, 5.24, 1.86], [1.22, 8.42, 12.65], [5.55, 6.3, 11.71]]}}, "density": {"method": "It's an input.", "g_per_cm3": 2.12}, "pressure": {"method": "The static pressure at that density, in r²SCAN+rVV10 by our DFT code.", "known_error": "It was within 1.5 GPa of VASP's in 19 films. It depends on the quench, and isn't a prediction of a deposited film's stress.", "gpa": -2.7}, "thermal_conductivity": {"method": "Calculated by the harmonic theory of Allen and Feldman, in r²SCAN+rVV10 without spin, by our plane-wave PAW DFT code. That relaxed the cell's atoms again at its volume, to 0.003 eV/Å, and found its force constants by perturbation theory, at 500 eV and the k-point (¼, ¼, ¼). They were interpolated to 4×4×4 wavevectors. The long-ranged forces of the Born charges are left out in this cell, where the filled and empty levels at that k-point, which may be a defect's, lie within 0.5 eV, and the levels there are smeared by 0.05 eV. A mode's diffusivity sums its couplings to the others by the heat flux, and we gave that sum's delta function a Gaussian's standard deviation of 1.1 meV, which is four spacings of the lower half of the modes. The modes have Bose–Einstein statistics, and the structure is frozen at every temperature. Anharmonicity, the long free paths of sound waves, any electrons' heat and a film's interfaces are left out.", "known_error": "It failed its check, and can read far too low. For 17 films of silicon nitride, silicon and carbon at room temperature, it gave a median 0.7 of the measured value, and 0.4 to 1.0 for eight in ten. It told them apart no better than one constant does. Hydrogenated silicon came out at a third of the measured value, and a bulk diamond-like carbon at under a tenth. Three carbon films read 0.8 to 1.5 at room temperature, and 0.4 to 0.9 at 100 K.", "cautions": ["Some of these results are doubtful; see the notes after them."], "at_300_k_w_per_m_k": 0.728, "along_x_y_and_z_at_300_k_w_per_m_k": [0.769, 0.718, 0.697], "by_temperature_w_per_m_k": {"100 K": 0.436, "150 K": 0.576, "200 K": 0.654, "250 K": 0.7, "300 K": 0.728, "400 K": 0.759, "500 K": 0.774, "600 K": 0.783}, "notes_on_the_results": {"cautions": ["In this cell, halving or doubling the Gaussian changes the value at 100 K by 14%."]}}, "run_times": ["r²SCAN+rVV10 relaxation, perturbation theory and Allen–Feldman sums in our DFT code (100 atoms): 2,026 s on 16 vCPUs (AMD EPYC)."]}